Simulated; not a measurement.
{"formula": "ScMg5", "space_group": "Cmmm", "property": "relaxed structure and formation energy", "method": {"name": "r²SCAN", "program": "dft", "known_error": "On alloys and other crystals with few anions or none in our tests, it missed measured formation enthalpies by 0.05 eV per atom and volumes by 1.5% on average. Its competing phases and elements may have used any of our builds. Put on one zero, their energies agreed within 0.13 meV per atom in nine of ten, but about one magnetic run in fifty ended in another state."}, "notes": ["A learned potential took the relaxation's first steps, and DFT finished it. No distortion of lower symmetry was looked for, except any that an order of spins or orbitals brings, so the crystal may be unstable against one.", "The hull is built from a list of measured and predicted phases of these elements, in the same method. Most of those were relaxed by a learned potential and then loosely by DFT, which in a few left the potential's cell as it was.", "In our tests the cohesive energies of 22 transition metals missed by 0.4 eV per atom on average, and a compound carries its elements' errors in proportion.", "The states at the Fermi level are averaged over about 0.1 eV.", "A label such as Mg1 counts that element's sites, in the structure's order.", "The formation energy is relative to hcp Sc (ferromagnetic in r²SCAN, unlike the real metal; the moments lower that metal by about 40 meV per Sc atom) and hcp Mg."], "structure": {"cell": {"a": 4.444, "b": 13.188, "c": 4.672}, "sites": [["Sc", "2a", 0, 0, 0], ["Mg", "2c", 0.5, 0, 0.5], ["Mg", "4i", 0, 0.3292, 0], ["Mg", "4j", 0, 0.1644, 0.5]], "relaxed_in": "r²SCAN", "before_relaxation": {"source": "a calculated one from the Alexandria database", "space_group": "Cmmm", "cell": {"a": 4.37, "b": 13.478, "c": 4.692}, "sites": [["Sc", "2a", 0, 0, 0], ["Mg", "2c", 0.5, 0, 0.5], ["Mg", "4i", 0, 0.3301, 0], ["Mg", "4j", 0, 0.164, 0.5]]}}, "values": {"formation_energy_eV_per_atom": -0.013, "energy_above_hull_meV_per_atom": 9, "cohesive_energy_eV_per_atom": 2.11, "band_gap_eV": 0.0, "states_at_fermi_level_per_eV_per_atom": 0.58, "unenhanced_sommerfeld_coefficient_mJ_per_K2_per_mol_of_atoms": 1.37, "density_g_per_cm3": 2.02, "volume_Å3_per_atom": 22.82, "magnetic_order": "none", "dimensions_of_bonding": 3, "is_polar": false, "nearest_neighbours_Å": {"Mg–Mg": 3.05, "Sc–Mg": 3.16}, "neighbours": {"Sc": "12 Mg (4 at 3.16, 4 at 3.19 and 4 at 3.22 Å) [cuboctahedron]", "Mg1": "8 Mg (4 at 3.10 and 4 at 3.24 Å) and 4 Sc at 3.22 Å [cuboctahedron]", "Mg2": "10 Mg at 3.05 to 3.24 Å and 2 Sc at 3.16 Å [cuboctahedron]", "Mg3": "10 Mg at 3.10 to 3.23 Å and 2 Sc at 3.19 Å [cuboctahedron]"}, "lowest_mixture_of_other_formulas": [{"formula": "ScMg7", "space_group": "I4/mmm", "share_of_atoms": 0.667, "formation_energy_eV_per_atom": -0.017, "structure_is_from": "Alexandria"}, {"formula": "ScMg3", "space_group": "P6_3/mmc", "share_of_atoms": 0.333, "formation_energy_eV_per_atom": -0.033, "structure_is_from": "the Materials Project"}], "energy_above_that_mixture_meV_per_atom": 9}, "notes_on_the_results": {"notes": ["Another structure of this formula, one from the Materials Project in space group Amm2, lies 22 meV per atom above the crystal.", "The relaxed crystal is itself among the listed phases, one from Alexandria.", "No lower state came from starting with parallel or opposed spins."]}, "run_times": {"relaxation_and_ground_state": ["The learned potential PET-MAD, first guess at the structure, which DFT may not use (6 atoms): 10 s on 4 vCPUs (AMD EPYC).", "r²SCAN single point, 9 runs: from 6 s (6 atoms, 240 k-points, spin-polarised, light settings) to 14 s (12 atoms, 120 k-points, spin-polarised, light settings) on 4 vCPUs (AMD EPYC), summing to 83 s.", "r²SCAN single point, 2 runs (12 atoms, spin-polarised, light settings): 8 s (120 k-points) and 11 s (144 k-points) on 16 vCPUs (AMD EPYC).", "r²SCAN relaxation (6 atoms, 270 k-points, 7 steps): 16 s on 4 vCPUs (AMD EPYC).", "r²SCAN single point with band energies (6 atoms, 324 k-points, bands at 261 k-points): 6 s on 16 vCPUs (AMD EPYC).", "Together these used 14 vCPU-minutes."]}}